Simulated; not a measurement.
{"formula": "RbSmO2", "space_group": "R-3m", "property": "point defect", "of": {"defect": "Rb vacancy"}, "method": {"name": "r²SCAN supercell at one k-point, searched from several starting structures in PBEsol, corrected for its size, and set against HSE06's band edges", "program": "VASP 6.6.1, with our DFT code for the band edges and the permittivity, and pydefect 0.10.1 for the correction", "known_error": "This sort of defect wasn't checked systematically, but donors' levels deeper than 0.1 eV were 0.4 eV from measured ones on average, and anion vacancies' 0.6 eV, and localised holes were up to 0.8 eV too deep; formation energies were 0.5 eV off for Schottky and Frenkel pairs, nearly all in halides, and a like calculation of neutral oxygen vacancies was 0.8 eV off."}, "notes": ["Charges from +1 to −1 were calculated, in a supercell of 48 atoms whose images lie 9.9 Å apart. There, at one mean-value k-point, away from Γ, VASP relaxed five defect structures with PBEsol, and then, with r²SCAN, the best at each charge that the defect held. A relaxation stops, often at its first step in the second functional, once it is predicted to gain under 4 meV more in the first or 8 meV in the second, and that gain is counted. One that runs out of steps may have up to 50 meV left. The size correction (after Kumagai and Oba) uses a static permittivity of 10.3 to 19.0 by axis.", "Aligned by the mean electrostatic potential, HSE06's valence-band top lies 0.72 eV below r²SCAN's, and its conduction-band bottom 0.28 eV above r²SCAN's, whose gap is 3.93 eV with the supercell's settings. The 4f electrons of Sm are held in the core, so any band edge, level or trapping that they would bring is left out. Unless it is said below, a deep level stays put while those edges move, so its depth changes by that edge's shift.", "The remaining notes are on the crystal's structure and ground state.", "Sm is calculated as trivalent, with its 4f electrons held in the core, so their moment and levels are left out. Its PAW file is pslibrary's, regenerated with an added f projector that was set by agreement with VASP.", "Sm's empty 4f level may really lie below the conduction band, and narrow the gap.", "The gap in r²SCAN is usually too narrow, unless a real 4f level lies inside it."], "caution": "Some of these results are doubtful; see the notes after them.", "values": {"host_band_gap_eV": 4.93, "stable_charges": [0, -1], "further_charges_may_be_stable": true, "transition_levels": [{"charges": "0/-1", "above_valence_band_eV": 0.83, "below_conduction_band_eV": 4.1, "kind": "hole localised at the defect"}], "formation_energy_with_fermi_level_at_valence_band_top_eV": {"0": 1.65, "-1": 2.48}, "formation_energy_with_fermi_level_in_mid_gap_eV": 0.01, "growth_for_these_energies": {"favours_the_defect": "most", "chemical_potentials_from_elements_at_0_K_eV": {"Rb": -1.57}, "in_equilibrium_with": ["O₂ gas at 1000 K and 1 bar", "solid Sm₂O₃ from the Materials Project"]}, "opposite_growth": {"chemical_potentials_from_elements_at_0_K_eV": {"Rb": 0.0}, "in_equilibrium_with": ["elemental Rb"], "adds_to_formation_energy_eV": 1.57}, "unpaired_electrons": {"0": 1, "-1": 0}, "capture_of_a_carrier": {"charge_before": 0, "captures": "electron", "zero_phonon_line_eV": 4.1, "relaxation_energy_eV": 0.96, "mean_phonon_energy_meV": 39, "huang_rhys_factor": 24.5, "classical_barrier_to_nonradiative_capture_eV": 2.56, "emission_peak_if_radiative_eV": 3.14, "emission_width_at_300_K_eV": 0.57}}, "structure": {"cell": {"a": 3.582, "c": 19.619}, "sites": [["Rb", "3a", 0, 0, 0], ["Sm", "3b", 0, 0, 0.5], ["O", "6c", 0, 0, 0.2267]], "relaxed_in": "r²SCAN", "starting_structure": "a measured one from the Crystallography Open Database"}, "ground_state": {"method": "r²SCAN", "program": "our DFT code", "energy_above_hull_meV_per_atom": 0, "magnetic_order_without_4f_moments": "none"}, "notes_on_the_results": {"notes": ["At the level (0/−1) the hole is localised on a single O (one with 2 Rb and 3 Sm neighbours). Its energy is taken from the orbital that it empties, in the distorted cell with that orbital filled, since r²SCAN would spread it out, and moves with the valence-band top from r²SCAN to HSE06. It isn't known whether the defect can turn positive, since no starting structure put a second hole into the first one's distortion.", "At a charge of −1, its 6 nearest O (at first 2.94 Å away) move about 0.1 Å outwards, and its 6 nearest Rb (at first 3.58 Å away) move about 0.15 Å inwards. At a charge of 0 the defect has the localised hole. 69% of its orbital is on one O. The O's 3 bonds to Sm, of 2.32 to 2.35 Å, lengthen by between 0.12 and 0.15 Å, and its 2 bonds to Rb, of 2.91 Å, hardly change.", "At a charge of 0 the defect can capture an electron from the conduction-band bottom, which frees 4.10 eV. The atoms then move, by 2.7 amu^½ Å in mass-weighted distance, and give 0.96 eV to phonons, so the emission peaks at 3.14 eV. Of that relaxation, 0.42 eV is the correction for the cell's size, mostly for the ions' polarisation beyond it. The motion and its forces are only those within the cell. By the forces that set off that motion, the phonons' mean energy is 39 meV, and so the Huang–Rhys factor is 25. That makes the band 0.46 eV wide at half its height in the cold, and 0.57 eV at 300 K. The two states' parabolas cross 2.6 eV up, which is the classical barrier to capture without light. Any error in HSE06's gap passes into these energies. Stiff modes rule the phonons' mean energy, so the Huang–Rhys factor is a lower bound. In our tests in GaN, this method's emission peaks were 0.15 to 0.9 eV too low.", "By this method a hole also traps itself in the perfect crystal, by 0.49 eV, so no more than the rest of its depth binds it to the defect.", "O₂ is taken as no richer than at 1000 K and 1 bar, and all else is at 0 K. With the Fermi level less than 2.45 eV below the conduction-band bottom its energy is below zero, so it would form until it had pushed the Fermi level back.", "HSE06 often makes so wide a gap too narrow, by a few tenths of an eV or, in the widest, by over 2 eV, so levels may lie further from one edge or both than is given, and one just inside the true gap may be missed. The edges' error also passes into the formation energies of charged states, and of those with a shallow or localised carrier.", "Another form of this crystal is 1 meV per atom lower, so this one may be unstable to a distortion that this supercell can't hold."]}, "run_times": {"this_property": ["Our DFT code, r²SCAN single point (4 atoms, 196 k-points): 5 s on 4 vCPUs (Intel Xeon).", "Our DFT code, HSE06 single point with band energies (4 atoms, 81 k-points, bands at 3 k-points): 22 s on 16 vCPUs (Intel Xeon).", "Our DFT code, r²SCAN single point with band energies (4 atoms, 256 k-points, bands at 4 k-points): 4 s on 4 vCPUs (Intel Xeon).", "Our DFT code, r²SCAN DFPT Γ-point phonons, permittivity and Born charges with their ground state (4 atoms, 196 k-points, 256-point k-mesh for the field's response in a reduced basis, 672-point k-mesh for the sum of the electric susceptibility): 3.6 min on 4 vCPUs (Intel Xeon).", "pydefect, finite-size charge corrections, 7 runs: 2 s each on 4 vCPUs (Intel Xeon), summing to 14 s.", "Its runs, timed or not, include those on the perfect crystal, and any on an element, but not those behind its hull of competing phases."]}}